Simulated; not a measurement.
{"formula": "SmAlO3", "space_group": "Pnma", "property": "the electronic and static permittivities, Born charges and optical vibrations at Γ", "method": {"name": "the dielectric response, starting from the crystal as relaxed in revPBE", "program": "our DFT code", "run_in": "revPBE", "as_run": ["Our DFT code calculated the response to a field and the vibrations at Γ by perturbation theory in revPBE, for the relaxed crystal."], "by_quantity": ["birefringence: revPBE, of the electrons alone, at long wavelengths; in size", "refractive index: revPBE, of the electrons alone, at long wavelengths"], "in_general": "Perturbation theory gives the electronic permittivity and, except in most magnets, the Born charges. Where it can't take the ground state's functional, another stands in. Harmonic vibrations give the ions' part. Against measurements, r²SCAN's electronic permittivity was typically 5% off (HSE06's 2%), at worst 31% high or 66% low, and the top frequency 3%. Across 120 crystals, r²SCAN's static permittivity was typically 4% off below 20, and 21% above. Our DFT code gives the electrons' response and force constants. A repeat uses VASP. Our own scripts take slopes where runs give only forces or Berry phases, impose symmetry and sum rules, find the modes, and apply Gonze and Lee's formulas.", "caveats": ["Our PAW files hold the 4f electrons of Sm in the core, as those of a trivalent ion, so its 4f moments and levels are left out unless a method treats that shell by name."]}, "notes": ["Our DFT code calculated the response to a field and the vibrations at Γ by perturbation theory in revPBE, for the relaxed crystal."], "structure": {"cell": {"a": 5.404, "b": 7.591, "c": 5.346}, "sites": [["Sm", "4c", 0.0383, 0.25, 0.4905], ["Al", "4a", 0, 0, 0], ["O", "4c", 0.485, 0.25, 0.5735], ["O", "8d", 0.217, 0.5394, 0.718]], "relaxed_in": "revPBE", "starting_structure": "a measured one from the Crystallography Open Database"}, "values": {"electronic_permittivity": 4.34, "static_permittivity": 21.1, "refractive_index": 2.084, "birefringence": 0.04, "lowest_optical_vibration_at_Γ_in_cm⁻¹": 90, "highest_vibration_at_Γ_without_the_longitudinal_shift_in_cm⁻¹": 694, "highest_vibration_at_Γ_with_the_longitudinal_shift_in_cm⁻¹": 694}, "notes_on_the_results": {"notes": ["Electronic permittivity ε∞, with the ions held: 4.35 along a, 4.26 along b and 4.43 along c, with a mean of 4.34. Well below the gap and above the vibrations, the mean gives a refractive index of 2.084, and the birefringence is 0.040.", "Born charges in e, as means over directions: Sm +4.08, Al +2.99, O1 −2.36 (principal values −2.57, −2.41 and −2.09), O2 −2.36.", "Static permittivity, with the ions free and the cell held: 21.8 along a, 20.1 along b and 21.2 along c, with a mean of 21.1. Of the 16.7 that the ions add to the mean, 3.70 comes from the vibration at 189 cm⁻¹ (kinetic energy 49% O, 34% Sm and 16% Al), 3.59 from that at 195 cm⁻¹ (51% O, 32% Sm and 17% Al) and 3.46 from that at 190 cm⁻¹ (53% O, 31% Sm and 16% Al). The lowest vibration that adds 0.1 or more is at 124 cm⁻¹ (89% Sm), and adds 0.27. The polar vibrations' mean frequency, weighted by what each adds and taken over inverse squares, is 219 cm⁻¹.", "Optical vibrations at Γ, without the longitudinal shift, run from 90 to 694 cm⁻¹, and number 57. The lowest one's kinetic energy is 92% Sm, and the highest one's 100% O. With the field that a long polar wave brings, the polar vibrations reach 692 cm⁻¹ at most, so the highest frequency is still the 694 of one that isn't polar."]}, "run_times": {"this_calculation": ["Our DFT code, revPBE DFPT Γ-point phonons, permittivity and Born charges with their ground state (20 atoms, 36 k-points, 144-point k-mesh for the field's response in a reduced basis): 72 s on 16 vCPUs (AMD EPYC)."]}}